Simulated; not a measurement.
{"formula": "YbAgSi", "space_group": "P-62m", "property": "surface energy and work function", "of": {"face": "(1 0 -1 0)", "termination": "half a plane of YbAgSi, with Ag at 1.49 Å beneath it as cut"}, "method": {"name": "r²SCAN on a slab", "program": "dft", "known_error": "In our r²SCAN tests on four faces of Fe and Ni, work functions were 0.25 to 1.0 eV too low, and Fe's mean surface energy matched measurement; other magnets' are untested."}, "notes": ["The slab was started in the crystal's magnetic order, and no other was tried at the face.", "Its f electrons can settle in other orbitals than the crystal's, which isn't checked directly. In our tests that moved a metal's surface energy by about 0.1 J/m², and made an oxide's far too high.", "The surface stress is rough: in our test on one face of a metal, it went from 0.8 to 1.9 N/m with the mesh and the thickness.", "The moments are sizes, for each element's outermost atoms, however deep those lie. Each is within a sphere whose radius is about 0.4 of its atom's shortest bond, so a change in that bond at the face changes the value by that alone.", "The cut leaves half of one plane on each side, and a face that ends in a whole plane can have very different values.", "The cut breaks 17.0 Yb–Ag (3.13 to 3.32 Å), 13.6 Ag–Si (2.68 to 2.72 Å), 10.2 Yb–Si (2.95 to 2.97 Å), 6.8 Ag–Ag (2.98 Å) and 6.8 Yb–Yb (3.61 Å) bonds per nm², for the two new faces together.", "The slab is bare and stoichiometric. A learned potential (PET-OMat) chose its cut and starting positions, from which r²SCAN relaxed it. A reconstruction may have been missed, and no other thickness was tried.", "The values leave out spin–orbit coupling.", "The remaining notes are on the crystal's structure and ground state.", "A real form can lie above another if it is made at high pressure or temperature. DFT can also misrank two forms, as r²SCAN puts rutile above anatase, and hcp Co above bcc.", "r²SCAN binds trivalent Yb too weakly, by about 0.6 eV for each Yb atom beyond its usual error, and divalent YbCl₂ by 0.4, in our tests against measurement. It also puts Yb's filled 4f levels too high, which narrows the gap of a compound of divalent Yb or closes it."], "caution": "The crystal's structure or ground state is in some doubt; see the notes after the results.", "structure": {"cell": {"a": 6.981, "c": 4.219}, "sites": [["Yb", "3f", 0.4232, 0, 0], ["Ag", "3g", 0.7538, 0, 0.5], ["Si", "1a", 0, 0, 0], ["Si", "2d", "1/3", "2/3", 0.5]], "relaxed_in": "r²SCAN", "starting_structure": "a measured one from the Crystallography Open Database", "slab": {"atoms": 36, "thickness_A": 12.1, "surface_cell": {"a": 6.98, "b": 8.44, "gamma": 90.0}}}, "values": {"surface_energy_J_per_m2": 1.41, "work_function_eV": 3.73, "tensile_surface_stress_averaged_over_directions_N_per_m": 0.3, "outer_atoms_move_out_from_slab_middle_A": {"Ag": -0.31, "Yb": 0.01, "Si": -0.01}, "moment_within_spheres_of_topmost_atoms_μB": {"Yb": 0.09}, "their_moment_within_spheres_in_the_crystal_μB": {"Yb": 0.4}}, "ground_state": {"method": "r²SCAN", "program": "dft", "energy_above_hull_meV_per_atom": 19, "magnetic_order": "ferromagnetic", "kind_of_order_is_decided_in_this_method": false}, "notes_on_the_results": {"notes": ["Another cut of this face gives 1.32 J/m², as the mean of its two sides.", "Another cut of this face gives 1.3 J/m², as the mean of its two sides.", "The remaining notes are on the crystal's structure and ground state.", "Another structure of this formula, one built by analogy with a form of YbAgSn, in space group P-6m2, lies 16 meV per atom below the crystal.", "The magnetic order is undecided, since the lowest states are too close to rank with confidence. DFT often gives a metal weak moments that the real one lacks, so this one's may not be real.", "Spin–orbit coupling takes the ground state's density of states at the Fermi level from 1.74 to 2.17 per eV per atom. So large a change may come from a sharp peak, and is then unreliable.", "Spin–orbit coupling takes the ground state's largest spin moment from 0.40 to 0.25 μB."]}, "run_times": {"this_property": ["The learned potential PET-OMat, first guess at the structure, which DFT may not use (9 atoms): 10 s on 4 vCPUs (AMD EPYC).", "The learned potential PET-OMat, screening and relaxations of candidate slabs, 3 runs (at most 96 atoms): from 25 s (1 face) to 2.3 min (11 faces) on 16 vCPUs (AMD EPYC), summing to 3.4 min.", "r²SCAN relaxation in a fixed cell, 5 runs (spin-polarised, cell with vacuum, 5 steps): from 73 s (27 atoms, 36 k-points) to 5.6 min (36 atoms, 30 k-points) on 16 vCPUs (AMD EPYC), summing to 16 min.", "r²SCAN single point, 9 runs (spin-polarised): from 22 s (9 atoms, 1,024 k-points) to 6.0 min (36 atoms, 56 k-points, cell with vacuum) on 16 vCPUs, summing to 23 min.", "Together these used 11 vCPU-hours.", "These runs were for 5 cuts of its faces together."]}}